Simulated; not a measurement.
{"molecule": "SF2Br", "what": "The cross section and rate for the ionisation of bromodifluorosulfur by electrons, with its polarisability, in the gas", "formula": "BrF2S", "about": "Each species is calculated as one molecule in vacuum, in its lowest form found. Molecules are chosen to fill series, and some have never been made.", "series": ["The ions of MF2Br, in the gas", "The ions of SF2X, in the gas", "The ions of SFₙBr, in the gas"], "method": {"structure": "The lowest form found of the neutral, a doublet, from starts that the learned potential OrbMol-v2 proposed. It was relaxed in ωB97X-D3(BJ), in PySCF.", "cross_section": "The binary-encounter-Bethe (BEB) model of Kim and Rudd (Phys. Rev. A 50, 3954), a formula with no fitted constant, on the binding and kinetic energies of Hartree–Fock orbitals from PySCF 2.15.1. Those are in def2-TZVP. The level with the largest share (73%) of the orbital that ωB97X-D3(BJ)'s ion lacks is moved to ωB97M-V's vertical ionisation energy, as is any that lies above that, and the others keep Hartree–Fock's energies, which are often too deep. The rates depend strongly on those levels, so they're rougher than the peak. It's the total over all the ions that a collision gives, but leaves out excitation followed by autoionisation. Orbitals of like energies are listed together. Atoms beyond Ne have that basis uncontracted, and SBKJC core potentials, after Huo and Kim (Chem. Phys. Lett. 319, 576). Ionisation from those cores is left out.", "on_G₀W₀'s_levels": "The same sum, on ωB97X-D3(BJ)'s orbitals in that basis, with their binding energies from PySCF's G₀W₀ (density-fitted, by analytic continuation), and with no level moved. Each estimates a band of the photoelectron spectrum, without spin–orbit coupling, though beyond about 20 eV a real band often breaks up into satellites. Levels that DFT puts deeper than 40 eV only keep DFT's energies, and are marked so. A level's make-up is Löwdin's, in the free atoms' orbitals. Each spin has levels of its own, which only roughly stand for the ion's multiplets.", "dipole_and_polarisability": "ωB97M-V without its VV10 term, in PySCF, with all electrons in x2c-TZVPPall and diffuse functions. The polarisability is the electronic part alone, from the dipole in small static fields."}, "checks_against_measurements": ["On 13 measured peak cross sections of main-group molecules (etchants, CO2 and halides of Si, Ga, Ge and Sn), BEB on Hartree–Fock's levels is off by a mean of 1.54 Å² (20.6%), and it misses the limits that were set beforehand (20% in values, 50% in their differences, and 85% of those with the right sign). Its mean signed error is -9.8%, and its largest is 3.71 Å². Its differences between related molecules are 38% off, and 10 of the 11 that are clearly not zero have the right sign. On those 13, BEB on G₀W₀'s levels is off by 22.7%, and misses the limits too. On 7 more (alcohols, oxides of nitrogen and C2H2), which are too few to judge, the two are off by 12.5% and 20.6%, or 16.1% and 19.5% with a rough value for SiMe4.", "The rates, and the cross sections away from the peak, aren't checked.", "On 240 measured photoelectron bands up to 20 eV, of 50 small closed-shell molecules with no metal (matched in order), G₀W₀ is off by a mean of 0.24 eV (1.6%) and at most 1.0 eV, which passes the limit of 3% that was set beforehand. On 58 measured first bands of closed shells, many with heavy atoms, G₀W₀ is off by a mean of 0.15 eV (1.3%) and at most 0.5 eV, which passes the limit of 3% that was set beforehand. Radicals' aren't checked.", "On 16 measured polarisabilities (of hydrides, halides, three metallocenes and OsO4), ωB97M-V is off by a mean of 0.31 Å³ (3.6%), which passes the limit of 6% that was set beforehand, as do its trends. It had no case like this one, so this counts as unchecked."], "vertical_ionisation_energy_eV": {"ωB97M-V": 10.44, "PBE0-D3(BJ)": 10.48, "r²SCAN-D4": 10.25, "B2GP-PLYP-D3(BJ)": 10.37, "CCSD(T)": 10.36}, "Hartree–Fock_orbitals_[binding_eV,kinetic_eV,electrons]": [[11.9, 28.7, 1, "moved to the ionisation energy"], [12.5, 32.1, 1], [12.6, 24.3, 2], [13.4, 41.9, 1], [13.7, 52.0, 1], [14.3, 42.5, 1], [15.3, 56.9, 1], [15.9, 67.1, 1], [17.1, 79.9, 1], [17.9, 71.2, 1], [18.3, 80.8, 3], [19.1, 62.4, 2], [19.8, 59.2, 1], [20.5, 69.2, 1], [21.1, 70.9, 1], [25.3, 35.0, 1], [26.9, 29.6, 1], [30.6, 18.0, 1], [31.2, 21.6, 1], [43.2, 100.0, 3], [43.9, 96.0, 1], [715.5, 1013.4, 4]], "BEB_cross_section_Å²": {"12 eV": 0.1, "15 eV": 0.694, "20 eV": 2.11, "30 eV": 4.65, "50 eV": 7.11, "70 eV": 7.9, "100 eV": 8.01, "200 eV": 6.75, "500 eV": 4.17, "1000 eV": 2.58}, "its_peak": {"eV": 88, "Å²": 8.05}, "BEB_rate_coefficient_for_Maxwellian_electrons_m³_per_s": {"kT = 2 eV": {"value": 9.9e-17, "with_the_methods'_highest_and_lowest_ionisation_energies": [9.8e-17, 1e-16]}, "kT = 3 eV": {"value": 9.9e-16, "with_the_methods'_highest_and_lowest_ionisation_energies": [9.8e-16, 1e-15]}, "kT = 5 eV": {"value": 7.6e-15, "with_the_methods'_highest_and_lowest_ionisation_energies": [7.6e-15, 7.8e-15]}, "kT = 10 eV": {"value": 4.6e-14, "with_the_methods'_highest_and_lowest_ionisation_energies": [4.6e-14, 4.6e-14]}}, "on_G₀W₀'s_levels": {"G₀W₀_levels_[binding_eV,kinetic_eV,electrons,make-up]": [[10.6, 41.2, 1, "48% S 3p, 31% Br 4p"], [11.8, 28.9, 2, "89% Br 4p"], [11.9, 46.6, 1, "42% Br 4p, 31% F 2p"], [12.4, 43.0, 1, "54% Br 4p, 30% F 2p"], [12.5, 61.8, 1, "49% F 2p"], [12.8, 40.2, 1, "60% Br 4p, 26% F 2p"], [14.2, 72.6, 2, "72% F 2p"], [14.8, 81.5, 1, "98% F 2p"], [15.6, 78.4, 3, "93% F 2p"], [15.9, 59.9, 1, "68% F 2p, 26% S 3p"], [16.9, 49.3, 3, "49% F 2p, 31% S 3p"], [18.5, 70.7, 2, "73% F 2p"], [22.5, 35.1, 1, "42% S 3s, 23% Br 4s"], [23.3, 32.8, 1, "41% S 3s, 29% Br 4s"], [26.7, 21.0, 2, "64% Br 4s"], [36.8, 99.0, 3, "85% F 2s"], [37.3, 93.0, 1, "84% F 2s"], [673.9, 1012.9, 4, "100% F 1s", "DFT's"]], "BEB_cross_section_Å²": {"12 eV": 0.0881, "15 eV": 0.879, "20 eV": 2.69, "30 eV": 5.59, "50 eV": 8.32, "70 eV": 9.16, "100 eV": 9.22, "200 eV": 7.71, "500 eV": 4.73, "1000 eV": 2.92}, "its_peak": {"eV": 86, "Å²": 9.28}, "BEB_rate_coefficient_for_Maxwellian_electrons_m³_per_s": {"kT = 2 eV": 1.2e-16, "kT = 3 eV": 1.2e-15, "kT = 5 eV": 9.4e-15, "kT = 10 eV": 5.5e-14}, "agreement": "Its first level, at 10.62 eV, is 2% above ωB97M-V's vertical ionisation energy without its spin–orbit shift. Its peak is 15% above that on Hartree–Fock's levels, and its rate at kT = 3 eV is 25% above theirs."}, "in_ωB97M-V": {"dipole_moment_D": 0.82, "mean_polarisability_Å³": 7.23}, "atoms_in_ωB97X-D3(BJ)_Å": "S 0.000 0.000 0.000; F -1.311 1.031 0.220; F 1.421 -0.668 -0.602; Br 1.143 1.147 1.430", "run_times": ["ωB97X-D3(BJ) relaxations of a neutral species, with its vibrations, and its single points in four functionals and with spin–orbit coupling, and its ions at that structure, its Hartree–Fock orbitals and its dipole in small fields, in PySCF (4 atoms): 411 s on 4 vCPUs (AMD EPYC).", "ωB97X-D3(BJ) single points of a neutral and its cation, with the neutral's Hartree–Fock orbitals and G0W0 levels, in PySCF (4 atoms): 62 s on 4 vCPUs (AMD EPYC)."]}